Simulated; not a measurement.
{"formula": "Sc3PtC", "space_group": "Pm-3m", "property": "optical response and colour of a metal", "method": {"name": "r²SCAN", "program": "dft", "known_error": "In our tests on 21 metals, its reflectance near 633 nm missed the measured one by 4 percentage points in the median, but by 19 to 28 in copper, TiN and AuAl₂, and in an earlier test by 38 in VN."}, "notes": ["The spectrum is that of independent particles, without local fields or spin–orbit coupling. The free electrons' damping isn't calculated, but taken as 0.1 eV. The transitions between bands are smeared by 0.1 eV, and their lifetimes, which would smooth peaks and dips, are left out.", "A reflectance is a flat surface's at normal incidence, and the colour is that of its mirror reflection in daylight. They and ε are means over polarisations. The film is free-standing and has that mean ε, and the sunlight is AM1.5G. The sphere is far smaller than the wavelength, and a value for a range is a mean over photon energy. The dip is the lowest clear local minimum from 390 to 750 nm, and its place is only rough.", "These are the figures of the magnetic order that is given, and can change much with that order. The plasma energy and colour can be far off if the moments are false. Its magnetic order, with its orbitals, has less symmetry than the structure, and so adds to any difference between polarisations. Domains, or warmth, would average that part out.", "The lowest plasmon is taken as the first energy at which ε₁ rises through zero with an ε₂ under 2, or under 5 if that zero is sharp. The strongest peak of energy loss can lie far higher."], "caution": "The crystal's structure or ground state is in some doubt; see the notes after the results.", "values": {"unscreened_plasma_energy_of_free_electrons_eV": 2.73, "polarisation_of_plasmon_and_onset": "in the direction in which the crystal conducts best", "lowest_plasmon_eV": 7.78, "interband_onset_eV": null, "reflectance_percent": {"450 nm": 42, "550 nm": 43, "633 nm": 45, "650 nm": 46}, "permittivity_at_633_nm": {"ε1": 3.4, "ε2": 15}, "dip_in_reflectance": {"wavelength_nm": 460, "reflectance_percent": 41}, "interband_ε2": {"0.5 eV": 42, "0.75 eV": 39, "1 eV": 33, "1.25 eV": 12, "1.5 eV": 13, "2 eV": 14, "3 eV": 16, "5 eV": 7.5}, "colour_CIELAB": {"L*": 72, "a*": 3, "b*": 0, "C*": 3}, "sunlight_absorbed_by_an_opaque_piece_percent": 50, "daylight_through_a_10_nm_film_percent": 32, "width_of_hyperbolic_range_eV": null, "absorption_of_a_small_sphere_in_water_um2_per_um3": {"400 to 700 nm": 15, "700 to 1350 nm": 7.7}, "mean_interband_ε2_from_800_to_2500_nm": 26}, "structure": {"cell": {"a": 4.427}, "sites": [["Sc", "3c", 0, 0.5, 0.5], ["Pt", "1a", 0, 0, 0], ["C", "1b", 0.5, 0.5, 0.5]], "relaxed_in": "r²SCAN", "starting_structure": "a calculated one from the Alexandria database"}, "ground_state": {"method": "r²SCAN", "program": "dft", "energy_above_hull_meV_per_atom": 85, "magnetic_order": "antiferromagnetic"}, "notes_on_the_results": {"notes": ["The free electrons' plasma energy is 2.73 eV (3.0 along a, 3.0 along b and 2.0 along c). The plasmon is given for light polarised in the direction in which the crystal conducts best. That polarisation's ε₁ first rises through zero at 0.69 eV, but with an ε₂ of 38 that is too damped to count as a plasmon. The lowest zero that is sharp, or has little loss, is the plasmon at 7.78 eV.", "Up to 8 eV, the mean ε₂ of the transitions between bands has local peaks of 16 at 1.8 eV and 17 at 3.0 eV. For light polarised in the direction in which the crystal conducts best, the ε₂ of the transitions between bands is already over 1 at 0.3 eV, the lowest energy that is looked at, so no onset is given. A clear window, in which it stays under 1 just above the plasmon, is looked for only where the plasmon lies under 5 eV.", "Between 0.5 and 5 eV, a small sphere of it in water absorbs with its most prominent peak at 1.30 eV, where its cross-section for each volume is 12 μm² per μm³ and ε is −0.97 + 10i for the polarisation that absorbs most. By 5 eV that cross-section has risen further, to 69. The sphere's plasmon needs ε₁ near −3.5 and a small ε₂.", "From 0.34 eV to 0.68 eV, ε₁ is negative for one polarisation and positive for another, and that is the widest of several such stretches. But to count as hyperbolic it has to be larger in size than ε₂ in both, and no such range is 0.05 eV wide. Within that stretch it comes nearest at 0.62 eV, where ε is −4.7 + 38i along a and 5.2 + 40i along c.", "The order of its spins splits polarisations that the structure makes alike, so its contrast between polarisations and any hyperbolic range may owe something to that order, and aren't given as values.", "The remaining notes are on the crystal's structure and ground state.", "Another structure of this formula, one built by analogy with a form of Sc₃AgC, in space group Imma, lies 79 meV per atom below the crystal.", "DFT often gives a metal weak moments that the real one lacks, so this one's may not be real."]}, "run_times": {"this_property": ["r²SCAN single point with independent-particle optics (10 atoms, 512 k-points, 149 bands, k·p interpolation between the k-points, spin-polarised): 38 s on 16 vCPUs (AMD EPYC)."]}}